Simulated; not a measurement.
{"formula": "GaTh5Se4", "space_group": "I4/m", "property": "electric field gradients and quadrupole couplings", "method": {"name": "r²SCAN+rVV10", "program": "dft", "known_error": "In our tests on 74 crystals, 83 quadrupole couplings of various elements lay typically 10% from the measured ones, and within 25% four times in five, though small ones can be far off."}, "notes": ["The gradients are for atoms at rest. Vzz is the tensor's principal value of largest size. A coupling is the size of eQVzz/h, for the isotope's tabulated quadrupole moment Q (Stone, IAEA, INDC(NDS)-0833, 2021). A site's number counts its element's sites in the structure's order.", "Spin–orbit coupling is left out, which can move the gradients at and beside Th. In our tests it moved some heavy elements' by next to nothing, and Bi's in Bi₂Se₃ by over half.", "We haven't compared a gradient at Th1 and Th2 with measurement, so the known error doesn't cover it."], "caution": "Some of these results are doubtful; see the notes after them.", "structure": {"cell": {"a": 9.452, "c": 5.95}, "sites": [["Ga", "2a", 0, 0, 0], ["Th", "2b", 0, 0, 0.5], ["Th", "8h", 0.1021, 0.2947, 0], ["Se", "8h", 0.1973, 0.599, 0]], "relaxed_in": "r²SCAN+rVV10", "starting_structure": "a calculated one from the Alexandria database"}, "values": {"sites": {"Ga": {"Vzz_1e21_V_per_m2": 3.49, "asymmetry": 0.0, "Vzz_axis": "along c (towards a neighbouring Th)", "isotope": "69Ga", "quadrupole_coupling_size_MHz": 14.4, "highest_NQR_line_MHz": 7.21}, "Th1": {"Vzz_1e21_V_per_m2": -22.5, "asymmetry": 0.0, "isotope": "229Th", "quadrupole_coupling_size_MHz": 1694, "highest_NQR_line_MHz": 508}, "Th2": {"Vzz_1e21_V_per_m2": -10.5, "asymmetry": 0.05, "isotope": "229Th", "quadrupole_coupling_size_MHz": 791, "highest_NQR_line_MHz": 237}, "Se": {"Vzz_1e21_V_per_m2": 1.0, "asymmetry": 0.15}}}, "ground_state": {"method": "r²SCAN+rVV10", "program": "dft", "energy_above_hull_meV_per_atom": 5, "magnetic_order": "none"}, "notes_on_the_results": {"notes": ["By Löwdin's projections, Ga's p orbital along the axis of Vzz holds 0.83 electrons, and the two across it 0.89 each on average. These counts move charge from anions to cations, so they compare only between sites with like neighbours, and to about 0.03 electron. In our tests an imbalance of under 0.2 electron followed the gradient poorly.", "At Th1, Th2 and Se, a coarser mesh of k-points may change the gradient by up to a quarter, or by 0.04 × 10²¹ V/m² where it is small."]}, "run_times": {"this_property": ["r²SCAN+rVV10 single point with electric field gradients, 2 runs (10 atoms): 39 s (768 k-points) and 54 s (1,440 k-points) on 16 vCPUs (Intel Xeon).", "r²SCAN+rVV10 single point (10 atoms, 320 k-points): 29 s on 16 vCPUs (Intel Xeon).", "Together these used 33 vCPU-minutes."]}}